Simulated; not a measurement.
{"formula": "BaEuAg2As2", "space_group": "P-3m1", "property": "band gap", "method": {"name": "HSE06, without phonons or spin–orbit coupling", "program": "our DFT code", "known_error": "In our tests on three rock-salt chalcogenides of divalent europium, HSE06's gap was 1 to 1.5 eV narrower than the measured one, and we have no test on its other compounds."}, "notes": ["The least direct gap is taken within one spin.", "With divalent europium this gap depends on the code: VASP's is usually about 0.3 eV narrower than our DFT code's.", "HSE06 with spin–orbit coupling isn't set up here for magnets.", "The remaining notes are on the crystal's structure and ground state.", "r²SCAN can make the volume of a compound of divalent Eu 5% too small."], "caution": "The crystal's structure or ground state is in some doubt; see the notes after the results.", "values": {"band_gap_eV": 0.27, "gap_type": "indirect", "valence_top_at": "Γ", "conduction_bottom_at": "M", "least_direct_gap_eV": 0.32, "least_direct_gap_at": "Γ", "band_gap_with_spin_orbit_eV": null}, "structure": {"cell": {"a": 4.554, "c": 8.404}, "sites": [["Ba", "1a", 0, 0, 0], ["Eu", "1b", 0, 0, 0.5], ["Ag", "2d", "1/3", "2/3", 0.2755], ["As", "2d", "1/3", "2/3", 0.7328]], "relaxed_in": "r²SCAN+rVV10", "starting_structure": "a calculated one from the Open Quantum Materials Database"}, "ground_state": {"method": "r²SCAN+rVV10", "program": "our DFT code", "energy_above_hull_meV_per_atom": 0, "band_gap_eV": 0.0, "magnetic_order": "ferromagnetic", "kind_of_order_is_decided_in_this_method": false}, "notes_on_the_results": {"notes": ["Both edges belong to the majority spin.", "The remaining notes are on the crystal's structure and ground state.", "The magnetic order is undecided, since the lowest states are too close to rank with confidence.", "r²SCAN puts europium's filled 4f states too high, which often closes a gap, and then makes its magnetic order unreliable. In that functional the crystal's electrons nearly fill whole bands, so the real one may well be a semiconductor.", "r²SCAN+rVV10 can choose the wrong magnetic order in a metal."]}, "run_times": {"this_property": ["Our DFT code, HSE06 single point with band energies, 4 runs (6 atoms, 144 k-points, spin-polarised): from 68 s (bands at 4 k-points) to 92 s (bands at 2 k-points) on 16 vCPUs (Intel Xeon), summing to 5.1 min.", "Our DFT code, PBEsol+U single point, 2 runs (6 atoms, 36 k-points, spin-polarised): 6 to 7 s each on 4 vCPUs (Intel Xeon).", "Our DFT code, PBEsol+U search for the lowest filling of the orbitals (6 atoms, 36 k-points, spin-polarised, light settings): 7 s on 4 vCPUs (Intel Xeon).", "Together these used 83 vCPU-minutes."]}}